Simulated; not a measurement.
{"formula": "Pt2Zn3", "space_group": "C2/m", "property": "optical response and colour of a metal", "method": {"name": "r²SCAN", "program": "dft", "known_error": "In our tests on 21 metals, its reflectance near 633 nm missed the measured one by 4 percentage points in the median, but by 19 to 28 in copper, TiN and AuAl₂, and in an earlier test by 38 in VN."}, "notes": ["The spectrum is that of independent particles, without local fields or spin–orbit coupling. The free electrons' damping isn't calculated, but taken as 0.1 eV. The transitions between bands are smeared by 0.1 eV, and their lifetimes, which would smooth peaks and dips, are left out.", "A reflectance is a flat surface's at normal incidence, and the colour is that of its mirror reflection in daylight. They and ε are means over polarisations. The film is free-standing and has that mean ε, and the sunlight is AM1.5G. The sphere is far smaller than the wavelength, and a value for a range is a mean over photon energy.", "The lowest plasmon is taken as the first energy at which ε₁ rises through zero with an ε₂ under 2, or under 5 if that zero is sharp. The strongest peak of energy loss can lie far higher. Over 8 eV ε₁ often grazes zero, so the plasmon can be many eV wide, and another zero could have counted. Its energy hasn't been tested against measurement."], "structure": {"cell": {"a": 8.235, "b": 3.861, "c": 5.894, "beta": 130.32}, "sites": [["Pt", "4i", 0.4206, 0, 0.2022], ["Zn", "2a", 0, 0, 0], ["Zn", "4i", 0.1927, 0, 0.6073]], "relaxed_in": "r²SCAN", "starting_structure": "a calculated one from the Alexandria database"}, "values": {"unscreened_plasma_energy_of_free_electrons_eV": 6.87, "least_unscreened_plasma_energy_over_polarisations_eV": 5.92, "polarisation_of_plasmon_and_onset": "in the direction in which the crystal conducts best", "lowest_plasmon_eV": 15.42, "interband_onset_eV": null, "reflectance_percent": {"450 nm": 48, "550 nm": 53, "633 nm": 55, "650 nm": 56}, "permittivity_at_633_nm": {"ε1": -3.8, "ε2": 13}, "interband_ε2": {"0.5 eV": 31, "0.75 eV": 22, "1 eV": 22, "1.25 eV": 17, "1.5 eV": 13, "2 eV": 13, "3 eV": 9.5, "5 eV": 7.6}, "plasmonic_quality_−ε1/ε2_at_633_nm": 0.29, "colour_CIELAB": {"L*": 78, "a*": -1, "b*": 5, "C*": 5}, "sunlight_absorbed_by_an_opaque_piece_percent": 35, "daylight_through_a_10_nm_film_percent": 31, "width_of_hyperbolic_range_eV": 0.0, "absorption_of_a_small_sphere_in_water_um2_per_um3": {"400 to 700 nm": 21, "700 to 1350 nm": 5.7}, "mean_interband_ε2_from_800_to_2500_nm": 20}, "ground_state": {"method": "r²SCAN", "program": "dft", "energy_above_hull_meV_per_atom": 62, "magnetic_order": "none"}, "notes_on_the_results": {"notes": ["The free electrons' plasma energy is 6.87 eV (7.5 along b, 7.1 at 20° from a and 5.9 at 61° from c). The plasmon is given for light polarised in the direction in which the crystal conducts best. That polarisation's ε₁ first rises through zero at 3.10 eV, but with an ε₂ of 9.1 that is too damped to count as a plasmon. The lowest zero that is sharp, or has little loss, is the plasmon at 15.42 eV.", "For light polarised in the direction in which the crystal conducts best, the ε₂ of the transitions between bands is already over 1 at 0.3 eV, the lowest energy that is looked at, so no onset is given. A clear window, in which it stays under 1 just above the plasmon, is looked for only where the plasmon lies under 5 eV.", "At 633 nm, by axis, ε is −9.2 + 14i at 11° from a, −6.1 + 11i along b and 3.9 + 14i at 51° from c. Depending on the polarisation, the reflectance runs from 44 to 63%, a contrast of 19 points.", "The absorption of a small sphere of it in water has no strong, clear peak between 0.5 and 5 eV, but rises to 59 μm² per μm³ by 5 eV. The sphere's plasmon needs ε₁ near −3.5 and a small ε₂.", "From 3.89 eV to 5.56 eV, ε₁ is negative for one polarisation and positive for another, and that is the widest of several such stretches. But to count as hyperbolic it has to be larger in size than ε₂ in both, and no such range is 0.05 eV wide. Within that stretch it comes nearest at 5.10 eV, where ε is −1.4 + 7.3i along b and 1.8 + 8.7i at 56° from c."]}, "run_times": {"this_property": ["r²SCAN single point with independent-particle optics (5 atoms, 864 k-points, 432-point k-mesh for the optics, 71 bands, k·p interpolation between the k-points): 63 s on 4 vCPUs (AMD EPYC)."]}}